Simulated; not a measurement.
{"formula": "BaOsF6", "space_group": "R-3", "property": "refractive index and optical absorption", "method": {"name": "r²SCAN by independent particles, moved to HSE06's gap, without excitons, local fields, phonons or spin–orbit coupling", "program": "dft", "known_error": "In our test on PbTe, whose gap spin–orbit coupling nearly closes, this method falsely made it a solar cell of 28% efficiency."}, "notes": ["Spin–orbit coupling, which is left out, may change the gap and this spectrum.", "The onsets share the error of HSE06's gap. In our one test on a magnet of a 4d or 5d metal HSE06's gap was about 2 eV wider than the measured one, and in 44 magnetic insulators of 3d metals it missed by 0.7 eV on average.", "The remaining notes are on the crystal's structure and ground state.", "With spin–orbit coupling a gap in r²SCAN is usually too narrow, so it needn't be nearer the real one than the gap without.", "The magnetic orders were compared without spin–orbit coupling, which is strong on Os, and can change which is lowest.", "r²SCAN can choose the wrong magnetic order, or give one to a crystal that really has none."], "caution": "Some of these results are doubtful; see the notes after them.", "values": {"refractive_index_at_long_wavelengths": 1.65, "electronic_permittivity": 2.72, "refractive_index_at_589_nm": 1.72, "refractive_index_at_589_nm_by_polarisation": {"across c": 1.71, "along c": 1.74}, "birefringence_at_long_wavelengths": 0.035, "birefringence_at_589_nm": 0.029, "abbe_number": null, "onset_of_direct_absorption_at_1_per_μm_eV": 2.3, "onset_above_band_gap_eV": 0.07, "onset_of_direct_absorption_at_10_per_μm_eV": 2.36, "direct_absorption_at_589_nm_per_μm": 0, "efficiency_of_an_ideal_solar_cell_0.5_μm_thick_by_direct_absorption_percent": 4.2}, "structure": {"cell": {"a": 7.445, "c": 7.173}, "sites": [["Ba", "3a", 0, 0, 0], ["Os", "3b", 0, 0, 0.5], ["F", "18f", 0.0706, 0.2363, 0.6621]], "relaxed_in": "r²SCAN", "starting_structure": "a calculated one from the Open Quantum Materials Database"}, "ground_state": {"method": "r²SCAN", "program": "dft", "energy_above_hull_meV_per_atom": 0, "magnetic_order": "ferromagnetic", "kind_of_order_is_decided_in_this_method": false}, "notes_on_the_results": {"notes": ["Spin–orbit coupling takes much of r²SCAN's gap, so this spectrum, which lacks it, may be far from the real one.", "Every transition is moved up by 1.61 eV, which makes the least direct gap 2.30 eV, as in HSE06. The band gap in HSE06 is 2.22 eV, and without phonons nothing is absorbed between the two.", "The transition across r²SCAN's least direct gap, at Γ, is forbidden or nearly so: its Kane energy 2|p|²/m is under 0.01 eV. No transition at that point up to 3.0 eV higher has a mean Kane energy of 1 eV. But absorption is strong just above that gap, so the transition across the least direct gap doesn't describe the edge.", "The polarisations' onsets lie close together: their spread, from where one reaches 1 per μm to where all do, is 0.01 eV.", "Up to 9 eV, the mean ε₂, smoothed, has peaks of 0.66 at 2.4 eV, 0.13 at 5.5 eV and 2.2 at 7.3 eV.", "The mean index doesn't rise from 656 nm to 486, where it is 1.69 and 1.56, so it has no Abbe number.", "Sunlight (AM1.5G) offers 10.2 mA/cm² above the band gap of 2.22 eV, of which a film 500 nm thick on a mirror, with no reflection at its front, absorbs 2.4 by direct transitions. With only the radiative loss of a perfect absorber with that gap, a film's efficiency would be 4.2%. That is as uncertain as the absorption near the edge.", "The shift exceeds the gap that it corrects, so the strength of the absorption near the edge is uncertain. Where that absorption is strong, the index is uncertain too, even at long wavelengths. In a magnet one shift for all transitions is crude, and those within an ion's own shell, which colour many such crystals, are missing. If p, d or f levels of Os form a band edge, spin–orbit coupling mixes them, which can brighten a weak or forbidden transition, though not one that parity forbids.", "The remaining notes are on the crystal's structure and ground state.", "The magnetic order is undecided, since the lowest states are too close to rank with confidence.", "Without a U, the gap in r²SCAN of a compound with moments on an open d shell can be several times too narrow.", "By the formula's charges, its Os has four 5d electrons, and in an octahedron spin–orbit coupling usually leaves such an ion with no moment (J = 0). So the real crystal may well have no moments on Os, and no order of them. In our tests K₂OsBr₆ and Ba₂YIrO₆ kept their moments even with the coupling, though both are really non-magnetic (Warzanowski et al., doi:10.1103/PhysRevB.108.125120, 2023; and Hammerath et al., arXiv:1707.06027, 2017)."]}, "run_times": {"this_property": ["HSE06 single point with band energies (8 atoms, 81 k-points, bands at 6 k-points, spin-polarised): 16 s on 16 vCPUs (AMD EPYC).", "r²SCAN single point with independent-particle optics, 2 runs (8 atoms, 432 k-points, spin-polarised): 42 s (1 k-point for the optics, 22 empty bands) and 24 min (36 empty bands) on 4 vCPUs (AMD EPYC).", "Together these used 1.7 vCPU-hours."]}}